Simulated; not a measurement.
{"material": "amorphous SiO₂", "defect": "Ca in place of Si", "method": "These results are calculated by density functional theory, in the hybrid HSE06 unless a key names another functional. The film is modelled by 6 periodic cells, with no surface, which were chosen from 12 for a low energy, a wide gap and few dangling bonds. First the learned potential PET-MAD-S 1.6 quenched them from the melt at about 80 K/ps, with springs to keep hot anions from pairing. r²SCAN then aged each by keeping whichever of over 100 local disturbances lowered it, and r²SCAN+rVV10 relaxed it to zero stress. Plain r²SCAN then relaxed its atoms once more. Each site is a random Si atom of a cell. The film only relaxes about the defect, and isn't melted or annealed with it, so an impurity that was there during growth may be bonded otherwise. Our plane-wave PAW DFT code relaxed each charge at fixed volume and spin, first in r²SCAN (500 eV) from distorted starts and from the neighbouring charges' structures, and then in HSE06 (450 eV) from the best of those, at the k-point (¼, ¼, ¼), with Γ too for the band edges. Spin–orbit coupling and zero-point motion are left out. Charged cells have Kumagai and Oba's correction, and vertical levels that of Gake et al., both in our own code, with the film's dielectric constants from perturbation theory in r²SCAN, at Γ in one to three of its cells.", "known_error": "In our tests, mostly on vacancies, H and main-group guests in oxides and nitrides, a site's thermodynamic level in HSE06 moved by 0.05 eV in VASP at the same structures (root mean square), by 0.2 in a cell four times as large, and by 0.2 with 60% more starts, which moved a mean of six sites by 0.1. Most hardly moved, and a few by 1 eV or more. Those starts moved HSE06's vertical levels by 0.4 eV, and formation energies in both HSE06 and r²SCAN by 0.2, apart from two sites in Si₃N₄. Where we compared them, HSE06's gaps of such cells lay from about 1.5 eV under measured ones (SiO₂ and AlN) to about 1 over (Nb₂O₅), so whether a level near an edge is in a real film's gap isn't settled.", "check_against_measurements": "In HSE06, eleven vertical levels in amorphous oxides were 0.9 eV from measured absorption, photoemission and detrapping energies (root mean square), which misses our bar of 0.6, though an absorption also has the attraction that these leave out. The error in a change was 1.2 eV, against 2.1 for predicting none. HSE06's thermodynamic levels in two silicate glasses failed against redox potentials in melts: under 80% of pairs were in order, and changes were worse than predicting none. A melt compensates each charge and these cells don't, and the errors follow the defect's charge, by about 1 eV for each unit.", "warnings": ["Some of these results are doubtful; see the notes after them."], "definitions": "A level is the Fermi level at which two relaxed charges are equal in energy, whatever barrier lies between them. A vertical level keeps the atoms of its first charge, and has no attraction between electron and hole. Each method's edges are its own highest filled and lowest empty levels of the same cell with nothing added. They can be tail states, and they and the film's own traps can lie on the miscoordinated atoms that a fast quench leaves. U is the level at which a charge gains an electron less that at which it loses one. It is given only at sites where every carrier is on or beside the defect, and the spin on the Ca changes in both steps with no bond between anions made or broken, so its mean needn't be the difference of the mean levels. A carrier counts as spread if under about half of it lies in a sphere of 15 atoms' volume. So small a cell can't hold a shallow, hydrogen-like state. A state with no unpaired electron is spin-restricted. Each method has its own state of each charge, which is the lowest that it found, except that one with a spread carrier has to be 0.7 eV lower to count, and one with a carrier trapped elsewhere 0.5 eV. Charges that weren't tried can be lower, as the film itself can trap further carriers. A bond is any contact within 0.45 Å of the covalent radii's sum that no third atom bridges at over 80°. Formation energies have the Fermi level at the method's own valence edge, and exchange atoms with fcc Ca and Si. They leave out what the glass itself gained, where undoing the defect shows a gain. If the Ca held all the change, its formal valence would be the charge plus 4. An atom's spin or share is that in its Voronoi cell.", "charges_tried": ["0", "−1", "−2"], "site": "3 of 6", "place_angstrom": [0.65, 4.19, 10.08], "bonds_of_the_Si_that_was_there_in_r2scan": "O at 1.61, O at 1.62, O at 1.63, O at 1.63 Å", "the_host_cells_atoms_by_number_of_bonds_in_r2scan": {"O": {"2": 72}, "Si": {"4": 36}}, "structure_before_relaxing_made_from_the_r2scan_host": {"lattice_angstrom": [[11.573, 0.278, -0.173], [0.278, 11.647, -0.398], [-0.173, -0.398, 12.012]], "positions_angstrom": {"O1": [11.55, 1.8, 0.83], "O2": [6.22, 11.76, 7.34], "O3": [9.06, 4.94, 7.55], "O4": [9.46, 1.67, 4.5], "O5": [2.82, 9.29, 10.07], "O6": [7.83, 0.16, 9.58], "O7": [5.97, 9.45, 3.18], "O8": [5.04, 8.09, 9.3], "O9": [9.36, 8.62, 0.98], "O10": [10.92, 0.62, 6.37], "O11": [7.13, 5.08, 9.16], "O12": [0.29, 8.32, 0.13], "O13": [6.18, 2.17, 6.28], "O14": [11.46, 4.52, 8.47], "O15": [6.84, 6.25, 6.73], "O16": [9.42, 6.23, 2.07], "O17": [9.95, 2.42, 8.13], "O18": [7.97, 3.73, 5.26], "O19": [4.25, 6.67, 6.3], "O20": [4.4, 7.66, 2.12], "O21": [3.64, 11.32, 11.55], "O22": [7.16, 9.54, 8.37], "O23": [1.06, 10.72, 11.32], "O24": [9.03, 8.34, 3.58], "O25": [0.81, 1.28, 8.5], "O26": [10.84, 4.31, 1.14], "O27": [2.21, 3.88, 9.85], "O28": [11.27, 8.5, 5.04], "O29": [9.69, 3.98, 3.41], "O30": [7.28, 8.12, 10.61], "O31": [9.84, 0.25, 11.17], "O32": [7.1, 7.46, 2.0], "O33": [9.38, 9.54, 9.69], "O34": [6.67, 11.41, 4.75], "O35": [1.03, 6.26, 1.43], "O36": [5.77, 2.05, 1.22], "O37": [2.91, 9.65, 0.79], "O38": [0.55, 5.64, 10.83], "O39": [10.62, 11.47, 8.32], "O40": [3.7, 2.53, 2.79], "O41": [3.81, 9.52, 7.5], "O42": [4.88, 0.26, 3.14], "O43": [10.87, 10.9, 0.81], "O44": [11.3, 9.16, 2.58], "O45": [2.97, 0.24, 9.46], "O46": [2.83, 4.79, 7.46], "O47": [3.2, 2.32, 7.94], "O48": [2.83, 7.27, -0.07], "O49": [8.33, 0.5, 6.56], "O50": [5.54, 6.06, 10.92], "O51": [5.14, 8.74, -0.09], "O52": [2.07, 9.24, 5.57], "O53": [10.55, 3.68, 5.95], "O54": [6.18, 2.53, 3.71], "O55": [4.28, 10.4, 4.9], "O56": [2.76, 7.27, 8.41], "O57": [4.34, 1.89, 10.96], "O58": [8.51, 7.28, 8.47], "O59": [1.81, 7.33, 3.75], "O60": [1.57, 6.69, 6.22], "O61": [5.64, 11.17, 9.85], "O62": [9.91, 10.68, 4.3], "O63": [0.06, 3.0, 11.02], "O64": [4.72, 4.18, 9.17], "O65": [2.75, 4.99, 2.92], "O66": [5.87, 7.0, 4.3], "O67": [11.7, 5.56, 3.37], "O68": [1.82, 3.33, 1.11], "O69": [5.49, 4.56, 5.28], "O70": [2.43, 0.01, 6.89], "O71": [6.23, 3.59, 11.29], "O72": [4.28, 4.17, 0.85], "Si73": [10.28, 3.91, 7.55], "Si74": [9.55, 11.15, 9.48], "Si75": [2.54, 10.13, 11.44], "Si76": [1.23, 6.99, 0.02], "Si77": [10.85, 9.31, 1.02], "Si78": [2.36, 0.97, 8.18], "Si79": [3.82, 8.29, 0.74], "Si80": [5.73, 7.65, 10.69], "Si81": [1.28, 7.89, 5.18], "Si82": [9.57, 0.42, 5.51], "Si83": [10.37, 9.19, 3.91], "Si84": [8.11, 8.6, 9.3], "Si85": [7.85, 5.89, 7.96], "Si86": [3.59, 8.6, 8.82], "Si87": [5.63, 6.13, 5.65], "Si88": [6.75, 11.07, 8.69], "Si89": [8.7, 7.67, 2.13], "Si90": [5.91, 4.7, 10.13], "Si91": [2.87, 6.34, 7.09], "Si92": [5.47, 10.8, 3.89], "Si93": [10.89, 1.11, 7.92], "Si94": [5.82, 7.87, 2.92], "Si95": [3.24, 10.19, 6.12], "Si96": [6.72, 0.65, 6.44], "Si97": [4.03, 0.35, 10.66], "Si98": [0.32, 3.05, 0.6], "Si99": [9.45, 3.27, 4.8], "Si100": [10.43, 5.05, 2.49], "Si101": [5.29, 3.13, 0.09], "Si102": [1.47, 5.98, 2.95], "Si103": [3.26, 3.78, 8.63], "Si104": [3.12, 3.77, 1.92], "Si105": [5.14, 1.8, 2.71], "Si106": [6.44, 3.27, 5.12], "Si107": [11.2, 0.36, 0.21], "Ca108": [0.65, 4.19, 10.08]}}, "gap_in_hse06_ev": 7.48, "gap_in_r2scan_ev": 6.37, "levels": [{"charges": "0/−1", "above_valence_edge_in_hse06_ev": 2.7, "below_conduction_edge_in_hse06_ev": 4.78, "above_valence_edge_in_r2scan_ev": 1.55, "notes_on_hse06": ["Here the spin changes on the atoms beside the Ca, and hardly on the Ca itself."]}, {"charges": "−1/−2", "above_valence_edge_in_hse06_ev": 3.26, "below_conduction_edge_in_hse06_ev": 4.22, "above_valence_edge_in_r2scan_ev": 2.61, "notes_on_hse06": ["Here the spin changes on the atoms beside the Ca, and hardly on the Ca itself."]}], "vertical_levels": [{"from_charge": "0", "to_charge": "−1", "above_valence_edge_in_hse06_ev": 7.58, "below_conduction_edge_in_hse06_ev": -0.1, "notes_on_hse06": ["Here it lies within the conduction band."]}, {"from_charge": "−1", "to_charge": "0", "above_valence_edge_in_hse06_ev": 1.28, "below_conduction_edge_in_hse06_ev": 6.2}, {"from_charge": "−1", "to_charge": "−2", "above_valence_edge_in_hse06_ev": 4.78, "below_conduction_edge_in_hse06_ev": 2.7}, {"from_charge": "−2", "to_charge": "−1", "above_valence_edge_in_hse06_ev": 2.36, "below_conduction_edge_in_hse06_ev": 5.12}], "states_in_hse06": [{"charge": "0", "unpaired_electrons": 0, "carriers": "on or beside the defect", "lowest_of_the_charges_tried_at_fermi_levels": "below 2.70 eV", "formation_energy_in_r2scan_ev": 5.92, "bonds_of_the_added_Ca": "O at 2.12, O at 2.13, O at 2.40, O at 2.41, O at 2.62 Å", "new_bonds_between_anions": ["O27–O38 at 1.45 Å"], "other_minima": [{"uncorrected_energy_over_this_in_hse06_ev": 0.12, "unpaired_electrons": 0}, {"uncorrected_energy_over_this_in_hse06_ev": 0.53, "unpaired_electrons": 2}], "unpaired_electrons_tried_in_either_method": [0, 2], "starts": {"HSE06": 5, "r²SCAN": 17}, "largest_force_ev_per_angstrom": 0.031, "relaxed_positions_of_atoms_that_moved_over_0.15_angstrom": {"O1": [11.18, 1.48, 1.26], "O2": [6.31, 11.91, 7.34], "O3": [8.69, 4.74, 7.4], "O4": [9.25, 1.62, 4.44], "O7": [6.07, 9.42, 3.41], "O8": [5.02, 8.26, 9.38], "O9": [9.48, 8.18, 0.84], "O10": [10.91, 0.58, 6.18], "O11": [6.96, 5.03, 9.24], "O12": [0.42, 8.02, 0.02], "O13": [6.65, 2.31, 6.28], "O14": [11.19, 4.57, 8.22], "O15": [6.6, 6.23, 6.83], "O16": [9.2, 5.88, 2.0], "O17": [9.8, 2.36, 7.9], "O18": [8.02, 3.95, 4.71], "O19": [4.08, 6.49, 6.27], "O20": [4.48, 7.79, 2.18], "O23": [1.07, 10.74, 11.54], "O24": [9.17, 8.18, 3.45], "O25": [0.63, 1.22, 8.46], "O26": [10.93, 4.23, 0.83], "O27": [1.98, 4.44, 10.42], "O28": [11.33, 8.66, 4.92], "O29": [10.08, 3.65, 3.14], "O30": [7.34, 8.3, 10.57], "O31": [9.94, 0.2, 11.04], "O33": [9.43, 9.48, 9.5], "O34": [6.61, 11.58, 4.75], "O35": [1.55, 6.1, 1.32], "O37": [3.0, 9.74, 0.87], "O38": [1.18, 5.64, 10.58], "O39": [10.52, 11.43, 8.14], "O40": [3.76, 2.45, 3.11], "O41": [3.81, 9.71, 7.53], "O42": [4.92, 0.14, 3.05], "O43": [10.65, 10.54, 0.46], "O44": [11.36, 9.06, 2.38], "O46": [2.47, 5.02, 7.77], "O47": [2.79, 2.63, 8.48], "O48": [3.16, 7.44, -0.13], "O49": [8.4, 0.24, 6.48], "O50": [5.63, 6.3, 11.03], "O51": [5.32, 9.0, 0.01], "O52": [2.1, 9.39, 5.57], "O53": [10.41, 3.68, 5.75], "O54": [6.24, 2.38, 3.73], "O56": [2.77, 7.49, 8.4], "O58": [8.38, 7.18, 8.46], "O60": [1.49, 6.88, 6.25], "O62": [9.9, 10.66, 4.01], "O63": [0.51, 2.06, 11.39], "O64": [4.42, 4.5, 9.47], "O65": [2.67, 4.86, 3.23], "O67": [11.6, 5.75, 3.04], "O68": [1.54, 2.91, 1.91], "O70": [2.52, 0.27, 6.96], "O71": [5.94, 3.81, 11.52], "O72": [3.86, 3.97, 0.98], "Si73": [10.09, 3.91, 7.34], "Si76": [1.64, 6.94, -0.03], "Si77": [10.88, 9.01, 0.83], "Si78": [2.21, 1.12, 8.31], "Si79": [4.01, 8.48, 0.79], "Si80": [5.8, 7.87, 10.74], "Si81": [1.33, 8.03, 5.15], "Si82": [9.56, 0.33, 5.34], "Si83": [10.42, 9.17, 3.71], "Si85": [7.66, 5.79, 7.98], "Si86": [3.59, 8.79, 8.86], "Si87": [5.51, 6.04, 5.66], "Si89": [8.72, 7.42, 2.08], "Si90": [5.75, 4.88, 10.3], "Si91": [2.73, 6.47, 7.16], "Si93": [10.77, 1.07, 7.73], "Si95": [3.23, 10.39, 6.16], "Si98": [0.33, 2.58, 0.89], "Si99": [9.46, 3.22, 4.54], "Si100": [10.46, 4.91, 2.25], "Si101": [5.05, 3.18, 0.2], "Si103": [2.92, 4.14, 9.01], "Si104": [2.95, 3.57, 2.28], "Si106": [6.58, 3.3, 5.0], "Si107": [11.08, 0.21, 0.25], "Ca108": [-0.34, 3.78, 10.45]}}, {"charge": "−1", "unpaired_electrons": 1, "carriers": "on or beside the defect", "lowest_of_the_charges_tried_at_fermi_levels": "above 2.70 eV and below 3.26 eV", "formation_energy_in_r2scan_ev": 7.47, "correction_included_in_hse06_ev": 0.34, "bonds_of_the_added_Ca": "O at 2.14, O at 2.16, O at 2.19, O at 2.34 Å", "atoms_with_most_spin": [{"atom": "O27", "spin": 0.83, "from_the_added_atom_angstrom": 2.3, "bonds": "Si at 1.66, Ca at 2.34 Å"}], "unpaired_electrons_tried_in_either_method": [1], "starts": {"HSE06": 5, "r²SCAN": 14}, "largest_force_ev_per_angstrom": 0.032, "relaxed_positions_of_atoms_that_moved_over_0.15_angstrom": {"O1": [11.42, 1.72, 1.08], "O2": [6.22, 11.91, 7.43], "O3": [8.91, 4.92, 7.13], "O4": [9.16, 1.45, 4.35], "O7": [6.26, 9.51, 3.37], "O8": [5.07, 8.28, 9.38], "O9": [9.52, 8.5, 1.12], "O11": [7.39, 4.99, 9.2], "O12": [0.5, 8.48, 0.42], "O13": [6.32, 2.37, 6.34], "O14": [11.52, 4.77, 7.54], "O15": [6.67, 6.26, 6.9], "O16": [9.32, 6.02, 2.01], "O17": [10.02, 2.63, 7.85], "O18": [7.83, 3.75, 4.7], "O20": [4.53, 7.88, 2.31], "O23": [1.07, 10.71, 11.54], "O24": [9.13, 8.09, 3.69], "O25": [0.85, 1.35, 8.26], "O26": [10.81, 4.3, 0.75], "O27": [2.47, 3.79, 9.91], "O28": [11.25, 8.45, 5.24], "O29": [9.62, 3.55, 2.88], "O31": [9.85, 0.07, 11.26], "O33": [9.47, 9.55, 9.46], "O34": [6.51, 11.64, 4.83], "O37": [3.14, 9.77, 0.85], "O38": [0.73, 6.02, 10.8], "O39": [10.62, 11.72, 8.33], "O40": [3.47, 2.29, 2.59], "O43": [10.79, 10.89, 1.0], "O44": [11.33, 9.21, 2.81], "O46": [2.99, 4.81, 7.54], "O48": [2.97, 7.33, 0.19], "O50": [5.65, 6.1, 10.73], "O51": [5.32, 8.67, -0.01], "O53": [10.33, 3.57, 5.43], "O54": [5.76, 2.48, 3.79], "O56": [2.88, 7.23, 8.57], "O59": [1.64, 7.03, 3.92], "O60": [1.55, 6.73, 6.45], "O62": [9.71, 10.51, 4.5], "O63": [0.0, 2.28, 10.89], "O64": [4.98, 4.1, 9.07], "O65": [2.64, 4.79, 2.91], "O66": [5.96, 7.08, 4.42], "O67": [11.57, 5.25, 3.19], "O68": [1.7, 3.27, 0.96], "Si73": [10.28, 4.04, 6.99], "Si76": [1.34, 7.1, 0.12], "Si77": [10.94, 9.31, 1.24], "Si79": [3.98, 8.38, 0.86], "Si81": [1.24, 7.79, 5.29], "Si82": [9.44, 0.35, 5.51], "Si83": [10.34, 9.09, 4.08], "Si84": [8.17, 8.62, 9.16], "Si89": [8.78, 7.52, 2.2], "Si90": [6.08, 4.68, 10.1], "Si93": [10.89, 1.26, 7.78], "Si94": [5.97, 7.96, 3.06], "Si96": [6.69, 0.81, 6.51], "Si98": [0.23, 2.82, 0.43], "Si99": [9.25, 3.07, 4.35], "Si100": [10.35, 4.81, 2.2], "Si102": [1.35, 5.78, 2.95], "Si103": [3.49, 3.73, 8.6], "Si104": [2.98, 3.63, 1.82], "Si105": [4.96, 1.69, 2.65], "Si106": [6.32, 3.32, 5.02], "Si107": [11.15, 0.31, 0.37], "Ca108": [0.18, 4.2, 9.84]}}, {"charge": "−2", "unpaired_electrons": 0, "lowest_of_the_charges_tried_at_fermi_levels": "above 3.26 eV", "formation_energy_in_r2scan_ev": 10.08, "correction_included_in_hse06_ev": 1.5, "bonds_of_the_added_Ca": "O at 2.16, O at 2.17, O at 2.19, O at 2.24 Å", "unpaired_electrons_tried_in_either_method": [0], "starts": {"HSE06": 2, "r²SCAN": 7}, "largest_force_ev_per_angstrom": 0.031, "relaxed_positions_of_atoms_that_moved_over_0.15_angstrom": {"O1": [11.4, 1.77, 1.05], "O3": [8.93, 4.93, 7.1], "O4": [9.19, 1.42, 4.38], "O7": [6.21, 9.55, 3.33], "O8": [5.04, 8.31, 9.34], "O9": [9.52, 8.54, 1.18], "O11": [7.45, 5.02, 9.21], "O12": [0.5, 8.56, 0.48], "O13": [6.3, 2.37, 6.36], "O14": [11.56, 4.76, 7.54], "O15": [6.72, 6.32, 6.9], "O16": [9.3, 6.04, 2.08], "O17": [10.01, 2.62, 7.85], "O18": [7.81, 3.69, 4.7], "O19": [4.22, 6.82, 6.29], "O20": [4.51, 7.88, 2.29], "O21": [3.59, 11.43, 11.45], "O23": [1.05, 10.73, 11.56], "O24": [9.12, 8.11, 3.73], "O25": [0.88, 1.38, 8.28], "O26": [10.75, 4.33, 0.79], "O27": [2.66, 3.65, 9.85], "O28": [11.26, 8.4, 5.27], "O29": [9.61, 3.55, 2.91], "O30": [7.34, 8.13, 10.47], "O31": [9.81, 0.04, 11.31], "O33": [9.46, 9.56, 9.49], "O34": [6.51, 11.66, 4.81], "O37": [3.16, 9.77, 0.8], "O38": [0.56, 6.1, 10.82], "O39": [10.64, 11.74, 8.38], "O40": [3.41, 2.3, 2.48], "O43": [10.8, 10.95, 1.07], "O44": [11.32, 9.25, 2.87], "O45": [3.03, 0.33, 9.34], "O46": [3.13, 4.79, 7.48], "O47": [3.38, 2.28, 7.67], "O48": [2.89, 7.31, 0.22], "O50": [5.57, 6.06, 10.57], "O51": [5.29, 8.57, -0.05], "O52": [2.07, 9.14, 5.45], "O53": [10.33, 3.56, 5.45], "O54": [5.62, 2.55, 3.84], "O56": [2.86, 7.23, 8.55], "O57": [4.6, 1.83, 10.88], "O58": [8.62, 7.27, 8.36], "O59": [1.64, 7.02, 3.89], "O60": [1.6, 6.69, 6.41], "O62": [9.72, 10.49, 4.6], "O63": [-0.19, 2.35, 10.85], "O64": [5.13, 3.96, 8.92], "O65": [2.62, 4.81, 2.8], "O66": [5.97, 7.13, 4.42], "O67": [11.57, 5.23, 3.21], "O68": [1.64, 3.32, 0.84], "O72": [4.19, 4.09, 0.76], "Si73": [10.3, 4.03, 7.02], "Si76": [1.25, 7.13, 0.12], "Si77": [10.94, 9.36, 1.3], "Si78": [2.43, 1.03, 8.02], "Si79": [3.95, 8.35, 0.83], "Si81": [1.26, 7.75, 5.28], "Si82": [9.46, 0.35, 5.56], "Si83": [10.34, 9.09, 4.15], "Si84": [8.19, 8.6, 9.15], "Si89": [8.78, 7.55, 2.24], "Si90": [6.09, 4.64, 10.01], "Si93": [10.91, 1.28, 7.84], "Si94": [5.95, 7.99, 3.05], "Si96": [6.68, 0.82, 6.52], "Si98": [0.14, 2.87, 0.37], "Si99": [9.26, 3.05, 4.38], "Si100": [10.33, 4.81, 2.24], "Si102": [1.32, 5.77, 2.92], "Si103": [3.54, 3.66, 8.57], "Si104": [2.93, 3.65, 1.7], "Si105": [4.92, 1.75, 2.65], "Si106": [6.29, 3.34, 5.05], "Si107": [11.14, 0.33, 0.4], "Ca108": [0.56, 4.18, 9.8]}}], "notes_on_the_results": {"warnings": ["HSE06 often shares a hole between two O in silica, as at five of our six sites of Al there, where spin resonance finds it on one."]}}